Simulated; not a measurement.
{"reaction": "MoMeF5 → MoF5 + Me", "what": "Loss of Me from pentafluoro(methyl)molybdenum as a radical, in the gas", "ligands": {"Me": "methyl"}, "about": "Each species is calculated as one uncharged molecule in vacuum, in its lowest form found, whatever its form in a real solid, liquid or vapour. Molecules are chosen to fill series, and some have never been made.", "series": ["Loss of X from MoF5X as a radical, in the gas", "Loss of Me from MoMeZ5 as a radical, in the gas"], "method": {"program": "The DFT code, in Gaussian basis sets, with all electrons and scalar relativity (X2C).", "structures": "Shapes, conformers and spins were searched with the learned potential OrbMol-v2. The lowest few of each spin were then relaxed in PBE0-D3(BJ), which also gave the harmonic vibrations. That used x2c-TZVPPall on C and H, and the energies' basis on other atoms.", "energies": "Single points on those structures, each with a search for lower electronic states, in x2c-TZVPPall (quadruple zeta from K on) with added diffuse functions, and with no counterpoise correction. Open shells are unrestricted, and so is a singlet where that lowers it. Each species has the spin that is lowest in ωB97M-V, which is the main method. ωB97M(2) is a double hybrid. Its second-order term can fail badly for a partly filled d shell, above all in the first row.", "CCSD(T)": "On restricted Hartree–Fock orbitals, in x2c-TZVPPall, plus MP2's change on going to x2c-QZVPPall with added diffuse functions. Hf to Hg instead have cc-pwCVTZ-PP and cc-pwCVQZ-PP, with core potentials. The valence is correlated, with any shells just under it, and the rest is frozen. It isn't extrapolated to a complete basis.", "thermal_terms": "An ideal gas at 1 bar, of rigid rotors with PBE0-D3(BJ)'s unscaled harmonic vibrations. The entropy of modes under about 100 cm⁻¹ is damped by Grimme's formula. Only one conformer counts, so entropies and free energies of floppy molecules are rough. All the methods share these terms, and the spin–orbit shift.", "charges_and_bond_orders": "Intrinsic charges and spin populations come from the DFT code's own form of intrinsic atomic orbitals, and bond orders are Wiberg–Mayer indices in similar orbitals.", "spin_orbit_coupling": "Its shift is that of self-consistent two-component PBE0, in a triple-zeta basis with spin–orbit core potentials on heavy atoms. A light degenerate radical has its first-order lowering instead, and a free F, Cl or Br atom has its hydride's shift plus that lowering (an atom's from the DFT code's built-in PBE atom)."}, "check_against_measurements": "On 30 measured transition metals' bond enthalpies (nearly all to F, Cl or methyl, and none of them to Zr or Hf), ωB97M-V is off by a mean of 18 kJ/mol (4.8%), and passes the marks that were set beforehand. Its changes between like molecules are 23% off, and 47 of the 49 clear ones have the right sign. The other methods' mean errors are PBE0-D3(BJ) 3.7%, r²SCAN-D4 6.2%, ωB97M(2) 5.3%, CCSD(T) 3.8% on 25. CCSD(T)'s leaves out 1 case with a free Cu atom or opposed spins, withheld by a rule made after this check showed that such values can be far off.", "check_of_the_search": "Of 139 random reactions that were searched again, with 2.5 times the effort and other random starts, 0 of 263 species and 2 of 32 saddles came out over 4 kJ/mol lower. The largest fall in a barrier was 41 kJ/mol (13%). The reaction enthalpies moved by a mean of 0.1 kJ/mol (0.04%). That leaves out 1 whose repeat hadn't ended.", "products_less_reactants": {"enthalpy_at_298_K_kJ_per_mol": {"ωB97M-V": 101.5, "PBE0-D3(BJ)": 106.5, "r²SCAN-D4": 125.5, "ωB97M(2)": 112.2, "CCSD(T)": 112.4}, "agreement": "The 5 values agree on its sign. They span 24 kJ/mol, or 24% of ωB97M-V's.", "its_parts_kJ_per_mol": {"ωB97M-V electronic energy": 117.3, "spin–orbit shift": -1.0, "PBE0-D3(BJ) zero-point energy": -22.1, "heating to 298 K": 7.3}, "PBE0-D3(BJ)_entropy_at_298_K_J_per_mol_K": 178, "ωB97M-V_Gibbs_energy_at_1_bar_kJ_per_mol": {"298 K": 48, "500 K": 13, "700 K": -22}, "D3(BJ)_dispersion's_part_of_PBE0's_value_kJ_per_mol": 8.3}, "the_broken_bond_in_PBE0-D3(BJ)": {"ligand": "Me", "distances_Å": {"Mo–C": 2.117}, "bond_order": 0.91, "relaxed_force_constant_N_per_m": 202, "ligand's_intrinsic_charge_e": -0.08, "ligand's_Bader_charge_e": -0.08, "electronic_energy_to_part_the_unrelaxed_fragments_kJ_per_mol": 228, "their_relaxation_afterwards_kJ_per_mol": {"the rest": -85, "the ligand": -20}}, "ceilings_on_the_rate": {"method": "A rough ceiling, as no path was searched: the equilibrium constant, times the rate at which the two products would rejoin if every collision of hard spheres 5 Å across did so, and at most kT/h. A barrier to rejoining, a change of spin or the need to line up makes the real rate lower, perhaps by powers of ten. It's the forward rate alone, in the high-pressure limit, so a small molecule at a reactor's pressure can be far slower, and a surface far faster. The rates aren't checked against measurements, and an error of 10 kJ/mol changes one 8-fold at 300 °C. The methods share their entropies, whose error can be tenfold too, and isn't in the spread.", "200 °C": {"log10_of_the_rate_per_s": {"ωB97M-V": 8.1, "PBE0-D3(BJ)": 7.5, "r²SCAN-D4": 5.4, "ωB97M(2)": 6.9, "CCSD(T)": 6.9}, "spread_across_methods_in_powers_of_ten": 2.6, "in_ωB97M-V": {"set_by": "the products' parting", "ΔH_kJ_per_mol": 102, "log10_of_the_prefactor_of_exp(−ΔH/RT)_per_s": 19.3}}, "300 °C": {"log10_of_the_rate_per_s": {"ωB97M-V": 10.0, "PBE0-D3(BJ)": 9.5, "r²SCAN-D4": 7.8, "ωB97M(2)": 9.0, "CCSD(T)": 9.0}, "spread_across_methods_in_powers_of_ten": 2.2, "in_ωB97M-V": {"set_by": "the products' parting", "ΔH_kJ_per_mol": 101, "log10_of_the_prefactor_of_exp(−ΔH/RT)_per_s": 19.2}}, "400 °C": {"log10_of_the_rate_per_s": {"ωB97M-V": 11.3, "PBE0-D3(BJ)": 10.9, "r²SCAN-D4": 9.4, "ωB97M(2)": 10.4, "CCSD(T)": 10.4}, "spread_across_methods_in_powers_of_ten": 1.9, "in_ωB97M-V": {"set_by": "the products' parting", "ΔH_kJ_per_mol": 101, "log10_of_the_prefactor_of_exp(−ΔH/RT)_per_s": 19.1}}}, "species": [{"species": "MoMeF5", "name": "pentafluoro(methyl)molybdenum", "formula": "CH3F5Mo", "spin": "singlet", "starts_relaxed": {"by the learned potential": 16, "by DFT, until clearly higher": 1}, "in_PBE0-D3(BJ)": {"bonds_to_the_centre": [{"ligand": "Me", "count": 1, "distances_Å": {"Mo–C": 2.117}, "bond_order": 0.91, "relaxed_force_constant_N_per_m": 202, "ligand's_intrinsic_charge_e": -0.08}, {"ligand": "F", "count": 5, "distances_Å": {"Mo–F": 1.836}, "bond_order": 0.81, "relaxed_force_constant_N_per_m": 400, "ligand's_intrinsic_charge_e": -0.42}], "angles_degrees": {"C–Mo–F": [76, 82, 129], "F–Mo–F": [80, 82, 84, 93, 133, 140]}, "centre's_charge_e": {"intrinsic": 2.18, "Bader": 2.94}, "dipole_moment_D": 2.3, "highest_filled_level_eV": -9.65, "orbital_gap_eV": 4.9, "zero_point_energy_kJ_per_mol": 129.3, "entropy_at_298_K_J_per_mol_K": 380, "strongest_harmonic_infrared_bands_[cm⁻¹,km/mol]": [[646, 68], [699, 158], [716, 124], [730, 255], [784, 83]], "atoms_Å": "Mo 0.000 0.000 0.000; C -0.786 -1.856 -0.648; H -0.510 -1.946 -1.699; H -1.860 -1.846 -0.495; H -0.281 -2.617 -0.053; F 1.465 -0.939 -0.587; F 0.726 1.362 -0.986; F -1.201 -0.276 1.364; F 1.063 0.370 1.445; F -1.508 0.628 -0.842"}}, {"species": "MoF5", "name": "molybdenum pentafluoride", "formula": "F5Mo", "spin": "doublet", "⟨S²⟩_in_ωB97M-V": 0.752, "starts_relaxed": {"by the learned potential": 16, "by DFT, until clearly higher": 6}, "in_PBE0-D3(BJ)": {"bonds_to_the_centre": [{"ligand": "F", "count": 2, "distances_Å": {"Mo–F": 1.809}, "bond_order": 0.88, "relaxed_force_constant_N_per_m": 308, "ligand's_intrinsic_charge_e": -0.41}, {"ligand": "F", "count": 2, "distances_Å": {"Mo–F": 1.863}, "bond_order": 0.75, "relaxed_force_constant_N_per_m": 431, "ligand's_intrinsic_charge_e": -0.48}, {"ligand": "F", "count": 1, "distances_Å": {"Mo–F": 1.789}, "bond_order": 0.9, "relaxed_force_constant_N_per_m": 513, "ligand's_intrinsic_charge_e": -0.38}], "angles_degrees": {"F–Mo–F": [89, 90, 91, 111, 124, 178]}, "centre's_charge_e": {"intrinsic": 2.16, "Bader": 2.9}, "centre's_intrinsic_spin_population": 0.84, "dipole_moment_D": 0.72, "highest_filled_level_eV": -8.03, "orbital_gap_eV": 3.21, "zero_point_energy_kJ_per_mol": 29.0, "entropy_at_298_K_J_per_mol_K": 363, "strongest_harmonic_infrared_bands_[cm⁻¹,km/mol]": [[218, 48], [236, 8], [660, 242], [703, 349], [776, 226]], "atoms_Å": "Mo 0.000 0.000 0.000; F -1.335 -0.711 -0.993; F 1.244 -0.888 -1.066; F 0.786 1.570 -0.342; F -1.269 0.837 1.077; F 0.437 -1.081 1.383"}}, {"species": "Me", "name": "methyl radical", "formula": "CH3", "smiles": "[CH3]", "spin": "doublet", "⟨S²⟩_in_ωB97M-V": 0.753}], "run_times": ["search over shapes, conformers and spins, with the learned potential OrbMol-v2, 3 runs (4 to 10 atoms): 14 to 38 s each on 4 vCPUs (AMD EPYC, Intel Xeon).", "PBE0-D3(BJ) relaxations and vibrations, in the DFT code, 3 runs (4 to 10 atoms): 14 to 1,062 s each on 4 vCPUs (AMD EPYC, Intel Xeon).", "single points in four functionals, with PBE0's charges and bond orders, in the DFT code, 3 runs (4 to 10 atoms): 15 to 98 s each on 4 vCPUs (AMD EPYC).", "PBE0 single points without and with spin–orbit coupling, in the DFT code, 3 runs (4 to 10 atoms): 3 to 39 s each on 4 vCPUs (AMD EPYC).", "CCSD(T) in a triple-zeta basis, and MP2 in a quadruple-zeta one, in the DFT code (10 atoms): 137 s on 16 vCPUs (AMD EPYC).", "CCSD(T) in a triple-zeta basis, and MP2 in a quadruple-zeta one, in the DFT code (6 atoms): 428 s on 8 vCPUs (AMD EPYC).", "CCSD(T) in a triple-zeta basis, and MP2 in a quadruple-zeta one, in the DFT code (4 atoms): 4 s on 4 vCPUs (AMD EPYC).", "PBE0-D3(BJ) single points of the two unrelaxed fragments, in the DFT code (6 atoms): 12 s on 4 vCPUs (AMD EPYC)."]}